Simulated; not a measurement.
{"formula": "In2Nb6VCl18", "space_group": "R-3", "property": "barrier to an ion's migration", "of": {"ion": "Cl", "charge": -1, "mechanism": "interstitial", "path": "the easiest"}, "method": {"name": "a search for hops in the learned potential PET-OMat, which gave no path to be calculated in r²SCAN+U (U = 1 eV on V)", "program": "UPET 0.3.1 and ASE 3.30", "known_error": "For insulators' own interstitials we have compared only four barriers with measurements, and plain r²SCAN was 0.2 to 0.4 eV too low for F in three fluorites, and 0.06 for Ag in AgBr; none of those tests was on a magnet."}, "notes": ["Within one search, any second potential only recalculates the energies, with no atom moved, and its figures aren't given here.", "The remaining notes are on the crystal's structure and ground state.", "In our tests on five chlorides and bromides, the gap in r²SCAN with a U was up to 1.5 eV too narrow.", "r²SCAN+U can choose the wrong magnetic order, or give one to a crystal that really has none."], "caution": "Some of these results are doubtful; see the notes after them.", "values": {"barrier_eV": null}, "structure": {"cell": {"a": 9.193, "c": 25.333}, "sites": [["In", "6c", 0, 0, 0.2787], ["Nb", "18f", 0.0438, 0.2017, 0.5471], ["V", "3a", 0, 0, 0], ["Cl", "18f", 0.0298, 0.2414, 0.942], ["Cl", "18f", 0.0484, 0.2438, 0.1675], ["Cl", "18f", 0.0507, 0.2364, 0.3889]], "relaxed_in": "r²SCAN+U (U = 1 eV on V)", "starting_structure": "a calculated one from the Materials Cloud three-dimensional crystals database, as copied in the data set Massive Atomic Diversity"}, "ground_state": {"method": "r²SCAN+U", "program": "dft", "energy_above_hull_meV_per_atom": 9, "magnetic_order": "ferromagnetic", "kind_of_order_is_decided_in_this_method": false}, "notes_on_the_results": {"notes": ["No barrier is given, since in the learned potential PET-OMat the extra Cl takes a site of In and pushes that atom out, which would then move on in its place.", "The search ran in the learned potential PET-OMat, in a supercell of 108 atoms that repeats every 13.6 Å, with the crystal's lattice held. The interstitial and its saddles were then relaxed again in a cell of 216 atoms (18.4 Å), whose energies are given. The potential has no notion of charge.", "The interstitial can rest in several forms. Form A is at (0.67, 0.33, 0.06), with 1 In at 2.32 Å and 10 Cl at 3.27 to 3.78 Å (1 atom of In has moved 2.0 Å). Form B, which is 0.49 eV higher, is spread out, with 4 Cl atoms off their sites in place of 3, whose sites span 3.43 Å. Form C, which is 0.53 eV higher, is spread out, with 4 Cl atoms off their sites in place of 3, whose sites span 3.47 Å. Form D, which is 0.57 eV higher, is a pair of Cl atoms 2.74 Å apart that share one Cl3 site. Form E, which is 0.58 eV higher, is a pair of Cl atoms 2.84 Å apart that share one Cl2 site. Form F is 0.65 eV higher, G is 0.65 eV higher and H is 0.67 eV higher.", "Energies are counted from the interstitial's lowest form. The interstitial's lowest hops are one from form A to form E, in which 2 atoms move together, by 1.59 and 0.82 Å, with its saddle at 0.61 eV; one from form C to form D, in which 3 atoms move together, by 0.88, 0.80 and 0.76 Å, at 0.62 eV; one from form B to form D, in which 3 atoms move together, by 0.93, 0.86 and 0.86 Å, at 0.63 eV; one from form A to form D, in which 2 atoms move together, by 2.49 and 1.31 Å, at 0.67 eV; one from form C to form E, in which 3 atoms move together, by 1.41, 0.83 and 0.76 Å, at 0.68 eV. Of 54 candidate hops, 19 were followed to a saddle, and 3 of those proved to be several hops in a row. The search dropped 32 of the 54 beforehand, for lying over about 5 eV halfway or for sliding to another resting place.", "As the potential relaxes them, without DFT, the hops that it followed to a saddle cross the crystal in the ab plane at 0.67 eV, which fails a check and may be far off. That figure doesn't count as a value. Every barrier, place, length and energy here, but the perfect crystal's, comes from structures that the learned potential relaxed and DFT didn't.", "The remaining notes are on the crystal's structure and ground state.", "The magnetic order is undecided, since the lowest states are too close to rank with confidence. The spins lie 9.2 Å or more apart and hardly couple, so they would be paramagnetic at all but the lowest temperatures."]}, "run_times": {"this_property": ["The learned potential PET-OMat, relaxations and nudged elastic bands for an interstitial's hops, then single points of the smaller cell in MACE-MPA-0 (109 atoms, at least 19 paths, minima and saddles relaxed again with 217 atoms): 62 min on 16 vCPUs (AMD EPYC)."]}}